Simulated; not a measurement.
{"material": "amorphous SiO₂/largely crystalline HfO₂ with an oxide layer of Gd, at 10.9×10¹⁴ cations/cm²", "family": "thinner and thicker dipole layers between amorphous silica and largely crystalline hafnia", "design": {"dopant": "Gd", "codopant": null, "share": 50, "cations": 12}, "added_cations_1e14_per_cm2": {"Gd": 10.88}, "method": "Learned potentials made this structure. NEP89 quenched the two films, and PET-MAD relaxed them, and then, with every mass set to 25 u, melted the middle of the stack at 5000 K, held it at 3200 K for 4.5 ps, cooled it to 1400 K in 9 ps and then to 100 K, and relaxed it. r²SCAN in VASP at 420 eV (PAW, Γ point, dipole correction) then relaxed it for up to 12 steps, towards 0.12 eV/Å. Atoms tagged 0 stayed where the potentials put them, and those tagged 2 moved as one body. A threshold shift is the vacuum step of a blank, which is the same stack with a layer of HfO₂, less this stack's. The learned potential is poor for open 4f shells, so it melted Y in place of Gd, and only the DFT relaxation tells the two apart. There Gd is trivalent, with its 4f electrons held in the core, so their levels are left out of the gap. Our DFT code has no PAW file of Eu, Gd or Yb with 4f in the core, so VASP calculated these cells. The undoped ones are our DFT code's. The blank's layer has as many cations as this one. What HSE06 adds to the blank is taken from a blank with eight. No cell was tested for whether bonds still join the silica to the hafnia.", "check_against_measurements": "At this dose the method failed its check. With La, Al and Y, mean shifts from the blank were 0.37 V off, where predicting no shift gives 0.29, though the three came out in the measured order. From the stack with no layer, which wasn't the check's zero, they were 0.20 V off. The measured values were interpolated or scaled from other doses, and the other elements and quantities are unchecked at this one. Measured with Gd alone, in other stacks: about −0.35 V from a cap of unknown dose, though +0.11 V without the gate's silicon overlayer (Caraveo-Frescas et al., Applied Physics Letters, 2012).", "limits": "There is no silicon channel, gate metal or fixed charge, and the layer was put at the interface by hand. The potentials have no explicit long-range electrostatics. PET-MAD's energies favour large dipoles more than r²SCAN's do, so it probably exaggerates differences between layers. The slab's free faces can set its gap. The melt's height is fixed by an assumed volume for each oxide, which the added thickness mostly repeats.", "note": "This is one small glass. Its step scatters from glass to glass by 0.6 to 1.2 V, depending on the layer, so only the mean of many is a prediction. A state's shares are of its weight inside VASP's PAW spheres, and another division would give other shares.", "zero_of_the_shifts": "The blank only adds HfO₂ to HfO₂, which should shift nothing, yet its vacuum step lies 0.41 ± 0.05 V from that of the stack with no layer, for an unknown cause. So the zero of these shifts is unsure by about that much, and those from the blank were mostly more negative than the measured ones.", "threshold_shift_of_all_cells_V": {"mean": -0.701, "standard_error": 0.078, "cells": 128, "mean_from_the_stack_with_no_layer": -0.291}, "r2SCAN": {"vacuum_step_hafnia_less_silica_eV": -1.653, "slab_gap_eV": 4.124, "highest_filled_state_shares": {"Si": 0.0, "O": 0.92, "Hf": 0.02, "Gd": 0.06}, "lowest_empty_state_shares": {"Si": 0.0, "O": 0.13, "Hf": 0.85, "Gd": 0.02}, "threshold_shift_V": 0.391, "largest_force_left_eV_per_angstrom": 0.225, "dopants": {"Gd": {"effective_coordination_number": 5.4, "oxygen_bond_angstrom": 2.292, "share_of_its_oxygens_on_Si": 0.53, "share_of_its_oxygens_on_Hf": 0.53}}, "Si_O_Si_bridges": 37, "oxygens_on_one_Si": 22, "O_O_bonds": 0}, "structure_from_the_learned_potentials": {"cell_angstrom": [10.5, 10.5, 31.0], "elements": "Si Si O O Si O Si O Si Si O O O O O O Si O O Si O O Si O O O O O Si O O O O Si O O Si Si O O Si O Si Si O O Si Si O O O O O O Si O O O O O O O Si O O Si O Si Si O O Si O O O Hf Hf O Hf Hf O Hf Hf O O O O O O Hf O O O O O O O O O Hf Hf O O O Hf Hf O O O Hf O O O O Hf O Hf O O Hf Hf O Hf Hf Hf Hf O O O O O Hf O Hf O O O O O Hf O O O Hf O O O O O O O O O O Gd O Gd Gd O Gd Gd O Gd Gd Gd Gd O O O O O Gd Gd Gd", "tags": "101011110001111000100001101100000001100111100011101010011100011000010001112212221112122122111221222121121112122221211122121121211122221121211122111111111111111111111111111111", "positions_angstrom": [[10.408, 1.514, 12.569], [3.743, 7.962, 6.328], [0.145, 4.473, 15.628], [6.683, 7.696, 8.223], [0.273, 4.41, 14.025], [1.207, 7.719, 9.734], [4.33, 0.685, 12.505], [2.698, 5.604, 9.372], [7.82, 4.75, 7.381], [2.595, 2.684, 7.657], [5.491, 1.182, 6.494], [3.022, 5.328, 18.188], [6.96, 4.222, 11.861], [3.825, 9.762, 13.007], [3.602, 1.977, 13.101], [7.615, 5.301, 8.899], [2.109, 6.927, 8.637], [10.08, 1.79, 8.494], [6.157, 6.494, 10.707], [6.416, 6.373, 9.107], [4.412, 10.348, 8.456], [3.906, 3.559, 7.976], [4.159, 0.345, 6.92], [7.578, 1.102, 15.358], [0.956, 8.193, 14.194], [9.396, 4.462, 7.217], [4.915, 0.768, 15.786], [4.498, 0.876, 10.903], [6.806, 7.455, 6.611], [1.114, 6.364, 7.505], [6.284, 1.548, 8.991], [2.072, 2.208, 9.093], [2.573, 7.153, 5.476], [4.028, 4.717, 9.097], [5.128, 5.672, 8.444], [0.468, 1.78, 11.077], [10.434, 8.752, 9.564], [6.64, 1.864, 7.425], [7.368, 5.939, 6.355], [1.829, 2.91, 17.855], [8.057, 1.932, 16.732], [9.486, 5.178, 13.337], [0.847, 9.798, 14.561], [9.496, 8.738, 6.683], [3.752, 9.564, 6.028], [1.523, 3.654, 6.984], [5.99, 1.389, 14.767], [0.742, 1.349, 9.541], [4.63, 4.278, 10.542], [0.493, 5.216, 5.288], [0.106, 2.847, 13.516], [6.892, 3.44, 7.148], [3.006, 4.346, 15.853], [9.544, 8.254, 8.244], [1.056, 6.641, 5.913], [9.559, 8.661, 10.941], [5.968, 0.692, 13.24], [0.677, 10.214, 9.453], [3.296, 7.754, 7.892], [2.926, 1.389, 6.767], [8.011, 1.134, 7.028], [10.076, 10.123, 15.537], [3.093, 3.896, 17.406], [10.473, 7.84, 5.731], [5.292, 7.533, 5.995], [9.605, 1.288, 7.0], [10.063, 10.273, 6.618], [5.419, 0.332, 9.675], [0.107, 3.94, 6.28], [7.954, 8.522, 6.141], [10.096, 2.412, 5.891], [5.666, 5.13, 11.535], [3.894, 1.993, 20.607], [5.856, 4.118, 19.944], [1.871, 4.056, 23.895], [8.591, 0.555, 25.277], [7.056, 9.177, 19.34], [4.589, 7.561, 23.702], [3.344, 0.557, 25.286], [6.005, 2.307, 24.176], [0.454, 0.552, 20.026], [1.731, 9.371, 20.068], [9.798, 7.786, 18.098], [9.842, 4.059, 23.691], [0.587, 2.35, 22.077], [9.84, 0.558, 23.695], [4.64, 2.311, 25.653], [5.841, 7.601, 20.047], [4.59, 0.561, 23.699], [0.758, 5.807, 24.177], [3.381, 7.518, 16.185], [8.524, 9.48, 21.038], [8.317, 9.329, 17.759], [9.839, 7.558, 23.692], [1.87, 7.559, 23.897], [6.356, 8.786, 15.251], [9.888, 2.31, 25.651], [7.448, 9.308, 25.701], [7.448, 5.803, 25.706], [8.235, 8.986, 15.589], [6.005, 9.307, 24.179], [2.841, 4.332, 20.966], [8.393, 5.719, 21.602], [2.197, 2.308, 25.712], [9.596, 7.59, 21.554], [9.649, 0.603, 21.574], [6.875, 1.788, 17.828], [2.198, 9.308, 25.711], [8.364, 7.367, 19.579], [3.342, 7.558, 25.288], [7.12, 0.557, 23.885], [4.59, 4.065, 23.701], [1.87, 0.558, 23.898], [5.462, 9.207, 18.005], [0.757, 2.307, 24.18], [5.819, 2.3, 22.171], [6.995, 5.846, 20.155], [5.483, 5.846, 21.897], [9.889, 9.304, 25.651], [8.594, 7.554, 25.278], [9.619, 3.966, 21.576], [7.447, 2.305, 25.7], [4.922, 0.569, 21.576], [4.496, 7.819, 21.572], [0.756, 9.307, 24.18], [6.455, 3.934, 17.95], [7.12, 4.057, 23.886], [6.091, 5.868, 17.954], [5.813, 9.229, 22.115], [0.598, 0.186, 13.184], [7.117, 7.555, 23.893], [3.342, 4.057, 25.288], [9.889, 5.805, 25.648], [8.593, 4.055, 25.276], [8.153, 4.532, 18.987], [0.504, 9.278, 22.024], [4.64, 5.808, 25.663], [2.106, 10.299, 15.459], [2.197, 5.808, 25.708], [4.652, 3.86, 21.51], [3.364, 9.65, 21.367], [0.436, 5.885, 22.004], [4.642, 9.31, 25.657], [6.003, 5.805, 24.184], [0.428, 6.077, 17.882], [3.102, 7.529, 20.024], [8.774, 1.406, 12.502], [6.464, 9.816, 10.349], [1.643, 5.182, 13.662], [4.875, 5.462, 12.882], [9.271, 7.404, 16.191], [5.937, 2.989, 14.508], [6.071, 0.316, 19.968], [8.615, 2.281, 21.334], [10.036, 7.349, 12.78], [7.943, 3.562, 16.421], [9.95, 4.062, 17.702], [1.828, 2.376, 20.185], [2.711, 0.229, 18.774], [0.97, 0.542, 17.247], [1.654, 6.296, 15.882], [0.223, 3.985, 19.886], [4.427, 7.234, 18.07], [4.795, 0.808, 18.141], [1.607, 5.809, 19.947], [3.754, 3.951, 13.83], [8.569, 8.635, 13.538], [0.838, 9.048, 18.069], [0.379, 7.701, 20.05], [4.507, 3.124, 17.69], [9.564, 1.776, 17.273], [7.768, 9.959, 11.971], [4.239, 9.2, 15.042], [7.915, 3.421, 13.441]]}, "structure_after_r2SCAN": {"cell_angstrom": [10.5, 10.5, 31.0], "elements": "Si Si O O Si O Si O Si Si O O O O O O Si O O Si O O Si O O O O O Si O O O O Si O O Si Si O O Si O Si Si O O Si Si O O O O O O Si O O O O O O O Si O O Si O Si Si O O Si O O O Hf Hf O Hf Hf O Hf Hf O O O O O O Hf O O O O O O O O O Hf Hf O O O Hf Hf O O O Hf O O O O Hf O Hf O O Hf Hf O Hf Hf Hf Hf O O O O O Hf O Hf O O O O O Hf O O O Hf O O O O O O O O O O Gd O Gd Gd O Gd Gd O Gd Gd Gd Gd O O O O O Gd Gd Gd", "tags": "101011110001111000100001101100000001100111100011101010011100011000010001112212221112122122111221222121121112122221211122121121211122221121211122111111111111111111111111111111", "positions_angstrom": [[10.344, 1.447, 12.474], [3.743, 7.962, 6.328], [0.073, 4.456, 15.441], [6.683, 7.696, 8.223], [0.164, 4.343, 13.844], [1.183, 7.7, 9.743], [4.193, 0.724, 12.384], [2.693, 5.604, 9.366], [7.82, 4.75, 7.381], [2.595, 2.684, 7.657], [5.491, 1.182, 6.494], [3.035, 5.217, 18.119], [6.85, 4.195, 11.852], [3.718, 9.766, 12.832], [3.413, 1.974, 13.004], [7.615, 5.301, 8.899], [2.109, 6.927, 8.637], [10.08, 1.79, 8.494], [6.164, 6.513, 10.702], [6.416, 6.373, 9.107], [4.412, 10.348, 8.456], [3.906, 3.559, 7.976], [4.159, 0.345, 6.92], [7.444, 1.188, 15.113], [0.979, 8.114, 13.971], [9.396, 4.462, 7.217], [4.806, 0.698, 15.654], [4.41, 0.954, 10.804], [6.806, 7.455, 6.611], [1.114, 6.364, 7.505], [6.284, 1.548, 8.991], [2.072, 2.208, 9.093], [2.573, 7.153, 5.476], [4.028, 4.717, 9.097], [5.128, 5.672, 8.444], [0.413, 1.803, 11.015], [10.437, 8.777, 9.54], [6.64, 1.864, 7.425], [7.368, 5.939, 6.355], [1.772, 2.858, 17.636], [7.965, 1.919, 16.505], [9.363, 5.042, 13.141], [0.828, 9.708, 14.33], [9.496, 8.738, 6.683], [3.752, 9.564, 6.028], [1.523, 3.654, 6.984], [5.814, 1.424, 14.646], [0.75, 1.342, 9.516], [4.575, 4.315, 10.57], [0.493, 5.216, 5.288], [0.097, 2.749, 13.447], [6.892, 3.44, 7.148], [2.865, 4.423, 15.678], [9.544, 8.254, 8.244], [1.056, 6.641, 5.913], [9.524, 8.694, 10.872], [5.803, 0.781, 13.111], [0.724, 10.209, 9.401], [3.296, 7.754, 7.892], [2.926, 1.389, 6.767], [8.011, 1.134, 7.028], [9.998, 9.998, 15.274], [3.012, 3.879, 17.192], [10.473, 7.84, 5.731], [5.292, 7.533, 5.995], [9.605, 1.288, 7.0], [10.063, 10.273, 6.618], [5.399, 0.349, 9.671], [0.107, 3.94, 6.28], [7.954, 8.522, 6.141], [10.096, 2.412, 5.891], [5.626, 5.181, 11.54], [3.916, 1.921, 20.239], [5.71, 4.131, 19.638], [1.743, 4.001, 23.643], [8.463, 0.5, 25.025], [6.971, 9.068, 19.044], [4.462, 7.506, 23.45], [3.216, 0.502, 25.035], [5.877, 2.252, 23.924], [0.319, 0.449, 19.778], [1.639, 9.301, 19.88], [9.77, 7.683, 17.951], [9.714, 4.004, 23.439], [0.454, 2.26, 21.844], [9.713, 0.503, 23.443], [4.512, 2.255, 25.401], [5.754, 7.548, 19.815], [4.462, 0.506, 23.447], [0.63, 5.752, 23.925], [3.317, 7.456, 15.955], [8.437, 9.384, 20.818], [8.296, 9.166, 17.495], [9.711, 7.503, 23.44], [1.742, 7.504, 23.645], [6.49, 8.94, 14.713], [9.76, 2.255, 25.399], [7.32, 9.253, 25.449], [7.32, 5.748, 25.454], [8.337, 8.778, 15.348], [5.877, 9.252, 23.927], [2.739, 4.179, 20.854], [8.297, 5.639, 21.355], [2.07, 2.252, 25.46], [9.469, 7.519, 21.336], [9.538, 0.527, 21.332], [6.806, 1.802, 17.623], [2.071, 9.253, 25.459], [8.272, 7.293, 19.359], [3.215, 7.502, 25.036], [6.992, 0.502, 23.633], [4.462, 4.01, 23.449], [1.742, 0.502, 23.646], [5.436, 9.136, 17.703], [0.63, 2.252, 23.928], [5.712, 2.247, 21.925], [6.91, 5.785, 19.911], [5.392, 5.789, 21.656], [9.762, 9.248, 25.399], [8.466, 7.499, 25.026], [9.509, 3.869, 21.346], [7.319, 2.25, 25.448], [4.861, 0.511, 21.318], [4.424, 7.775, 21.341], [0.629, 9.251, 23.928], [6.352, 3.94, 17.655], [6.992, 4.002, 23.634], [6.066, 5.875, 17.66], [5.714, 9.182, 21.886], [0.582, 0.104, 12.985], [6.989, 7.5, 23.641], [3.215, 4.002, 25.036], [9.761, 5.75, 25.396], [8.465, 4.0, 25.024], [8.039, 4.475, 18.758], [0.41, 9.236, 21.799], [4.512, 5.753, 25.411], [2.037, 10.223, 15.278], [2.069, 5.753, 25.456], [4.588, 3.8, 21.243], [3.292, 9.628, 21.129], [0.32, 5.822, 21.797], [4.514, 9.255, 25.405], [5.875, 5.75, 23.932], [0.411, 5.999, 17.756], [3.006, 7.496, 19.858], [8.72, 1.289, 12.446], [6.392, 9.817, 10.39], [1.45, 5.239, 13.408], [4.825, 5.588, 12.861], [9.401, 7.231, 16.017], [5.708, 3.031, 14.465], [6.023, 0.187, 19.735], [8.508, 2.2, 21.079], [10.202, 7.137, 12.425], [7.879, 3.554, 16.173], [9.889, 4.0, 17.501], [1.762, 2.263, 19.949], [2.593, 0.168, 18.613], [0.884, 0.454, 17.048], [1.426, 6.405, 15.632], [0.131, 3.892, 19.695], [4.301, 7.156, 17.859], [4.698, 0.799, 17.978], [1.544, 5.72, 19.796], [3.611, 4.0, 13.648], [8.722, 8.302, 13.4], [0.819, 8.917, 17.862], [0.275, 7.646, 19.869], [4.446, 3.103, 17.376], [9.472, 1.706, 17.012], [7.598, 9.793, 12.133], [4.273, 9.11, 14.818], [7.817, 3.314, 13.413]]}, "run_times": ["melt and quench of 2 cells with the learned potential PET-MAD, 64 runs (174 atoms): 2,160 to 6,438 s each on 4 vCPUs (AMD EPYC, Intel Xeon).", "r²SCAN relaxation in VASP, 128 runs (174 atoms): 1,332 to 7,507 s each on 16 vCPUs (AMD EPYC, Intel Xeon).", "HSE06 single point in VASP, 4 runs (174 atoms): 1,498 to 1,744 s each on 16 vCPUs (AMD EPYC)."]}